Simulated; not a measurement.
{"formula": "Ag2SnSeS2", "space_group": "Cmc2_1", "property": "refractive index and optical absorption", "method": {"name": "r²SCAN+rVV10 by independent particles, moved to HSE06's gap, without excitons, local fields, phonons or spin–orbit coupling", "program": "dft", "known_error": "In our tests on 54 crystals with direct gaps over 1.2 eV, it missed the refractive index measured below the gap by 3% on average, while Abbe numbers were about a quarter too high, and absorption near the edge was often only half the measured."}, "notes": ["The onsets share the error of HSE06's gap. In our tests on 80 compounds of Cu or Ag, HSE06 missed the measured gap by 0.35 eV on average, and was usually too narrow.", "The remaining notes are on the crystal's structure and ground state.", "r²SCAN+rVV10 puts Cu's and Ag's filled d levels too high, so such a compound's gap is typically 0.6 to 1.1 eV too narrow, and can close."], "caution": "Some of these results are doubtful; see the notes after them.", "values": {"refractive_index_at_long_wavelengths": 2.8, "electronic_permittivity": 7.81, "refractive_index_at_589_nm": 2.99, "refractive_index_at_589_nm_by_polarisation": {"along a": 3.13, "along b": 2.93, "along c": 2.91}, "birefringence_at_long_wavelengths": 0.162, "birefringence_at_589_nm": 0.221, "abbe_number": null, "onset_of_direct_absorption_at_1_per_μm_eV": 1.07, "onset_above_band_gap_eV": 0.02, "onset_of_direct_absorption_at_10_per_μm_eV": 2.01, "direct_absorption_at_589_nm_per_μm": 12, "efficiency_of_an_ideal_solar_cell_0.5_μm_thick_by_direct_absorption_percent": 30.9}, "structure": {"cell": {"a": 12.282, "b": 7.174, "c": 6.843}, "sites": [["Ag", "8b", 0.1741, 0.1448, 0], ["Sn", "4a", 0, 0.3286, 0.4623], ["Se", "4a", 0, 0.3274, 0.845], ["S", "8b", 0.164, 0.1797, 0.3644]], "relaxed_in": "r²SCAN+rVV10", "starting_structure": "a calculated one from the Alexandria database"}, "ground_state": {"method": "r²SCAN+rVV10", "program": "dft", "energy_above_hull_meV_per_atom": 40, "magnetic_order": "none"}, "notes_on_the_results": {"notes": ["Every transition is moved up by 0.62 eV, which makes the least direct gap 1.04 eV, as in HSE06. That is also its band gap.", "The transition across r²SCAN+rVV10's least direct gap, at Γ, is allowed: its Kane energy 2|p|²/m is 3.5 eV, as a mean over polarisations (0.00 along a, 4.3 along b and 6.2 along c). That is summed over the 2 transitions within about 0.03 eV of the lowest.", "Some polarisation reaches 1 per μm at 1.05 eV, and at 1.26 eV all of them do, a spread of 0.21 eV. By axis, it is first reached at 1.26 eV along a, 1.07 eV along b and 1.05 eV along c.", "Up to 8 eV, the mean ε₂, smoothed, has peaks of 3.7 at 2.3 eV, 6.1 at 4.5 eV, 7.7 at 5.9 eV and 6.6 at 7.1 eV.", "Light of 589 nm lies above the direct gap, so the index there is the real part of a complex one, which we haven't tested and which can change fast with the wavelength. The mean index doesn't rise from 656 nm to 486, where it is 2.95 and 2.75, so it has no Abbe number.", "Sunlight (AM1.5G) offers 45.9 mA/cm² above the band gap of 1.04 eV, of which a film 500 nm thick on a mirror, with no reflection at its front, absorbs 44.6. With only the radiative loss of a perfect absorber with that gap, a film's efficiency would be 30.9%. That is as uncertain as the absorption near the edge.", "The shift exceeds the gap that it corrects, so the strength of the absorption near the edge is uncertain."]}, "run_times": {"this_property": ["HSE06 single point with band energies (12 atoms, 64 k-points, bands at 1 k-point): 2.4 min on 16 vCPUs (AMD EPYC).", "r²SCAN+rVV10 single point with independent-particle optics, 2 runs (12 atoms, 5×5×5 k-mesh): 54 s (1 k-point for the optics, 16 empty bands) and 25 min (56 empty bands) on 4 vCPUs (Intel Xeon).", "Together these used 2.4 vCPU-hours."]}}